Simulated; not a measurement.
{"formula": "Li4MnBr6F", "space_group": "F-43m", "property": "band gap", "method": {"name": "HSE06, without phonons or spin–orbit coupling", "program": "dft", "known_error": "In our tests HSE06 and r²SCAN disagreed on which magnets are half-metals, as on Co₂MnSi and Co₂FeSi, and we have no test of one spin's gap against measurement."}, "notes": ["HSE06 exaggerates a metal's splitting of the spins, and can make a half-metal of one that really has no such gap, or no moments.", "The calculation keeps the crystal's symmetry, so it could miss a gap that needs orbitals or charges to order, or atoms to pair.", "The remaining notes are on the crystal's structure and ground state.", "r²SCAN+U+rVV10 can choose the wrong magnetic order, or give one to a crystal that really has none."], "caution": "The crystal's structure or ground state is in some doubt; see the notes after the results.", "values": {"band_gap_eV": 0.0, "gap_of_one_spin_eV": 4.61, "sizes_of_the_largest_moments_within_atomic_spheres_μB": {"Mn": 4.17}}, "structure": {"cell": {"a": 10.645}, "sites": [["Li", "16e", 0.3517, 0.3517, 0.3517], ["Mn", "4a", 0, 0, 0], ["Br", "24f", 0.242, 0, 0], ["F", "4c", 0.25, 0.25, 0.25]], "relaxed_in": "r²SCAN+U+rVV10 (U = 1.7 eV on Mn)", "starting_structure": "a calculated one, made by putting other elements into a structure from the Materials Project or the Crystallography Open Database and relaxing it with the learned potential PET-OMat"}, "ground_state": {"method": "r²SCAN+U+rVV10", "program": "dft", "energy_above_hull_meV_per_atom": 104, "band_gap_eV": 0.0, "magnetic_order": "ferromagnetic"}, "notes_on_the_results": {"notes": ["It is a half-metal in HSE06: the minority spin has a gap of 4.61 eV, with the Fermi level about 0.8 eV above the gap's lower edge.", "In r²SCAN+U+rVV10 it is a half-metal too.", "The remaining notes are on the crystal's structure and ground state.", "The Mn ions lie on a symmetry axis and, by a rough count from the net moment, may have their d level partly filled. Uniform strains that split it led to no clearly lower state, but no run started from a Jahn–Teller distortion that alternates from ion to ion. So r²SCAN+U+rVV10 could have missed a gap that needs such a distortion, or an order of the orbitals or charges.", "The ground state's Fermi level lies about 0.2 eV below a gap of about 3.1 eV, with 1 hole between them for every 12 atoms.", "The crystal comes out as a metal with its U, which suits insulators: a U favours moments, and an order of charges or orbitals that would open a gap can be missed."]}, "run_times": {"this_property": ["HSE06 single point with band energies (12 atoms, 4×4×4 k-mesh, bands at 4 k-points, spin-polarised): 48 s on 16 vCPUs (Intel Xeon).", "HSE06 single point with band energies (12 atoms, 4×4×4 k-mesh, bands at 4 k-points, spin-polarised): 55 s on 32 vCPUs (AMD EPYC).", "PBEsol+U single point, 2 runs (12 atoms, 2×2×2 k-mesh, spin-polarised): 6 to 7 s each on 4 vCPUs (Intel Xeon).", "PBEsol+U search for the lowest filling of the orbitals (12 atoms, 2×2×2 k-mesh, spin-polarised, light settings): 4 s on 4 vCPUs (Intel Xeon).", "Together these used 43 vCPU-minutes."]}}